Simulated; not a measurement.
{"formula": "Tl2InSbCl6", "space_group": "R3", "property": "effective masses", "method": {"name": "r²SCAN+rVV10 without spin–orbit coupling or phonons, as the bare bands' conductivity masses, averaged over each edge's carriers at 300 K", "program": "The DFT code and BoltzTraP2 26.3.1", "known_error": "In our tests against HSE06 with spin–orbit coupling, r²SCAN's mean masses were 8% off for the electrons of 12 semiconductors and 13% off for the holes of nine, which were mostly too light."}, "notes": ["A carrier's mass is the harmonic mean over directions.", "The distance to the next band is the least at one k-point, among the states within 0.1 eV of the edge.", "Spin–orbit coupling on its heavy atoms can change the masses markedly.", "Coordinates of k are in the reciprocal axes of the conventional cell.", "The remaining notes are on the crystal's structure and ground state.", "Without spin–orbit coupling, the gap in r²SCAN+rVV10 of a halide of Tl or Pb is typically about 10% too narrow.", "With spin–orbit coupling a gap in r²SCAN+rVV10 is usually too narrow, so it needn't be nearer the real one than the gap without."], "caution": "The crystal's structure or ground state is in some doubt; see the notes after the results.", "values": {"electron_mass_mₑ": 1.3, "electron_masses_by_direction_mₑ": {"in the ab plane": 1.8, "along c": 0.84}, "electron_density_of_states_mass_mₑ": 4.5, "effective_density_of_conduction_states_at_300_K_per_cm3": 2.4e+20, "conduction_bottom_at": "near k = (0.76, −0.58, 0.43)", "distance_to_the_next_conduction_band_eV": 0.16, "hole_mass_mₑ": 1.5, "hole_masses_by_direction_mₑ": {"in the ab plane": 1.4, "along c": 1.7}, "hole_density_of_states_mass_mₑ": 1.4, "effective_density_of_valence_states_at_300_K_per_cm3": 4.1e+19, "valence_top_at": "Γ", "distance_to_the_next_valence_band_eV": 1.15}, "structure": {"cell": {"a": 8.055, "c": 15.949}, "sites": [["Tl", "3a", 0, 0, 0], ["Tl", "3a", 0, 0, 0.4695], ["In", "3a", 0, 0, 0.2505], ["Sb", "3a", 0, 0, 0.7354], ["Cl", "9b", -0.0289, 0.3798, 0.4746], ["Cl", "9b", 0.101, 0.6904, 0.3071]], "relaxed_in": "r²SCAN+rVV10", "starting_structure": "a calculated one from the Alexandria database"}, "ground_state": {"method": "r²SCAN+rVV10", "program": "dft", "energy_above_hull_meV_per_atom": 141, "magnetic_order": "none"}, "notes_on_the_results": {"notes": ["The remaining notes are on the crystal's structure and ground state.", "The crystal's relaxation moved far from the starting structure."]}, "run_times": {"this_property": ["r²SCAN+rVV10 single point with band energies, 2 runs (10 atoms, 50 k-points): 8 s (bands at 1 k-point) and 12 s (bands at 30 k-points) on 4 vCPUs (Intel Xeon).", "r²SCAN+rVV10 single point with band energies, 4 runs (10 atoms, 50 k-points): from 19 s (bands at 320 k-points) to 23 s (bands at 264 k-points) on 16 vCPUs (Intel Xeon), summing to 86 s.", "BoltzTraP2, band interpolation and Boltzmann transport (10 atoms, 3 bands, 486 irreducible k-points): 4 s on 4 vCPUs (AMD EPYC).", "Together these used 25 vCPU-minutes."]}}